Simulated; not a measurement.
{"material": "amorphous B₀.₆Hf₀.₄O₁.₇ on monolayer MoTe₂", "family": "amorphous insulators on monolayer channels", "design": {"channel": "MoTe2", "host": "B", "guest": "Hf", "share": 0.4, "nitrogen": 0}, "what": "one periodic stack of amorphous B₀.₆Hf₀.₄O₁.₇ and monolayer MoTe₂, with two interfaces", "formula": "Hf24Mo12B36H8O106Te24", "method": "A stack is periodic, with one perfect trigonal prismatic sheet of 12 formula units between the two faces of a film of the insulator. The film was melted and quenched alone by the learned potential PET-MAD, with every mass set to 25 u, and four hydrogens on each face, which extra anions balance (two H₂O in an oxide). Restraints kept it within 21 Å, the anions apart, and each hydrogen on an anion near its face. That potential, with D3's dispersion, laid the sheet on the film and set the stack's height. Then r²SCAN+rVV10 relaxed its atoms for up to about eight steps at Γ, and r²SCAN at one other k-point lined up the sheet and the film's middle by the potentials at their atoms. The insulator's edges are medians over 6 cells of the glass alone, which PET-MAD quenched and r²SCAN relaxed. They are from PBE0 with 1/ε∞ of exact exchange, in one snapshot of PET-MAD's zero-point and 300 K vibrations. The sheet is cut from the 2H crystal, as r²SCAN+rVV10 relaxes that. Its edges are the free sheet's in HSE06, each moved as spin–orbit coupling moves r²SCAN's. The code is our DFT code, but for the crystal, the spin–orbit shifts and the glass's ε∞, which are VASP's.", "check_against_measurements": {"summary": "This method failed its check, against 20 barriers for holes by photoemission on MoS₂ and WS₂ of one or more layers. A change of insulator was 1.31 eV off (root mean square), where 0.5 was allowed and predicting no change gives 1.28. The values were 1.0 eV off, and the worst, one each of TiO₂ and ZnO, 2.5 eV. Three changes of channel on silica were 0.95 eV off, against 0.57. Six conduction edges by internal photoemission were from 0.4 eV too low to 1.4 eV too high. These figures are from before hydrogen was tethered to the anions in the melt. The channel's gap, which the barrier for electrons subtracts, is unchecked, as are the density, the permittivity and the bonds.", "properties": {}}, "caveats": ["The barriers rest on the dipoles of the film's faces, which the potential and the assumed amount of hydrogen set, and the standard errors leave that out. The potential feels no long-range field, and nothing keeps a film unpolarised. So a stack's barriers are for the film's middle, between faces whose own can differ by 2 eV. An insulator that is grown on a sheet may meet it quite differently, and its screening of the sheet's gap isn't included.", "A stack has a gap if r²SCAN gives it over 0.3 eV at its one k-point. The others are averaged in, and the mean is unsound if they are the majority.", "By our own rule, a cell is partly crystallised if its cations' strongest Bragg peak is over half a perfect crystal's. Glassy ones have 0.15 to 0.4 of it, and some lie between.", "The hybrid's gaps of these glasses can miss those of real films by about 2 eV either way. Silica's is 9.9 eV against a measured 8.9 (Afanas'ev and Stesmans, 2000).", "The quick quench leaves defects in some films, such as molecules of water, or silicon with under four anions."], "this_stack": {"electron_barrier_ev": 1.467, "hole_barrier_ev": 5.048, "r2scan_gap_at_one_k_point_ev": 1.531}, "mean_of_all_stacks": {"electron_barrier_ev": 2.137, "hole_barrier_ev": 4.378, "percent_with_a_gap": 100.0}, "partly_crystallised": false, "strongest_bragg_peak_of_the_cations": 0.158, "closest_pair_across_without_hydrogen": {"atoms": "Te–O", "angstrom": 3.29}, "hydrogens_on_no_anion": 0, "oxygens_with_two_or_more_hydrogens": 0, "quench_ps": 15.3, "structure_from_learned_potential": {"lattice_angstrom": [[12.271, 0.0, 0.0], [-6.135, 10.627, 0.0], [0.0, 0.0, 25.701]], "sites_fractional": [["Mo", 0.167, 0.6837, 0.0686], ["Te", 0.8341, 0.3512, 0.9994], ["Te", 0.8351, 0.3537, 0.1377], ["Mo", 0.3346, 0.0188, 0.07], ["Te", 0.0007, 0.6854, 0.9989], ["Te", 0.0015, 0.6843, 0.1388], ["Mo", 0.1684, 0.1854, 0.0706], ["Te", 0.8349, 0.8516, 0.9999], ["Te", 0.8354, 0.8518, 0.1397], ["Mo", 0.3344, 0.518, 0.0695], ["Te", 0.002, 0.1839, 0.9999], ["Te", 0.0007, 0.1854, 0.14], ["Mo", 0.5021, 0.8522, 0.0686], ["Te", 0.1676, 0.5166, 0.999], ["Te", 0.1675, 0.5181, 0.1392], ["Mo", 0.5008, 0.3527, 0.0718], ["Te", 0.1687, 0.0195, 0.9999], ["Te", 0.1678, 0.0175, 0.1403], ["Mo", 0.668, 0.6849, 0.0698], ["Te", 0.335, 0.3505, 0.0004], ["Te", 0.3338, 0.353, 0.141], ["Mo", 0.8347, 0.0185, 0.0698], ["Te", 0.5015, 0.6843, 0.9994], ["Te", 0.5009, 0.6858, 0.1389], ["Mo", 0.6674, 0.1848, 0.0698], ["Te", 0.3343, 0.8522, 0.9993], ["Te", 0.3342, 0.8497, 0.138], ["Mo", 0.8341, 0.5193, 0.0688], ["Te", 0.5011, 0.1884, 0.0018], ["Te", 0.5011, 0.1841, 0.1409], ["Mo", 0.0019, 0.852, 0.0696], ["Te", 0.6646, 0.5164, 0.0001], ["Te", 0.6699, 0.52, 0.1404], ["Mo", 0.0016, 0.3513, 0.0693], ["Te", 0.6689, 0.0193, 0.9992], ["Te", 0.6676, 0.0182, 0.1396], ["O", 0.4642, 0.1692, 0.6889], ["O", 0.6134, 0.805, 0.273], ["O", 0.3666, 0.8492, 0.5173], ["O", 0.4461, 0.9194, 0.6951], ["Hf", 0.451, 0.1746, 0.8409], ["O", 0.8748, 0.1846, 0.7542], ["O", 0.6995, 0.5679, 0.3004], ["B", 0.9956, 0.0516, 0.5153], ["Hf", 0.5543, 0.6838, 0.4207], ["O", 0.9991, 0.7417, 0.4943], ["O", 0.0606, 0.105, 0.3502], ["Hf", 0.6185, 0.3759, 0.5671], ["O", 0.2156, 0.6744, 0.7885], ["Hf", 0.9412, 0.3613, 0.7326], ["O", 0.4364, 0.5868, 0.3597], ["O", 0.5288, 0.2388, 0.4426], ["B", 0.2657, 0.8797, 0.272], ["Hf", 0.6102, 0.435, 0.4416], ["O", 0.6392, 0.2151, 0.7964], ["B", 0.1267, 0.2319, 0.3393], ["O", 0.2941, 0.1717, 0.8604], ["B", 0.4393, 0.8576, 0.8255], ["B", 0.963, 0.397, 0.8523], ["O", 0.9422, 0.9257, 0.2986], ["O", 0.4543, 0.7194, 0.4726], ["B", 0.0839, 0.4696, 0.4804], ["O", 0.5479, 0.8525, 0.3844], ["O", 0.8487, 0.3375, 0.3539], ["O", 0.5203, 0.7838, 0.7258], ["B", 0.1457, 0.3597, 0.8667], ["B", 0.584, 0.0813, 0.5797], ["B", 0.5575, 0.1529, 0.4227], ["Hf", 0.4322, 0.4813, 0.5382], ["O", 0.0886, 0.4022, 0.5223], ["O", 0.7998, 0.5544, 0.5844], ["O", 0.31, 0.6739, 0.3825], ["O", 0.5383, 0.578, 0.8516], ["Hf", 0.1218, 0.3768, 0.5931], ["Hf", 0.5062, 0.8034, 0.5467], ["B", 0.9168, 0.5731, 0.6071], ["O", 0.0685, 0.8541, 0.4005], ["O", 0.3893, 0.9638, 0.2621], ["O", 0.6631, 0.1865, 0.3951], ["Hf", 0.0925, 0.8994, 0.5467], ["Hf", 0.7461, 0.7069, 0.5942], ["O", 0.0017, 0.5642, 0.7532], ["O", 0.8962, 0.0793, 0.6817], ["B", 0.3497, 0.3537, 0.7625], ["O", 0.249, 0.3023, 0.3576], ["O", 0.4539, 0.3292, 0.2709], ["O", 0.2034, 0.9591, 0.4722], ["Hf", 0.511, 0.478, 0.313], ["O", 0.5079, 0.5343, 0.4668], ["O", 0.4525, 0.3657, 0.3838], ["B", 0.9866, 0.1884, 0.6599], ["O", 0.8562, 0.708, 0.3645], ["O", 0.0772, 0.2859, 0.3094], ["O", 0.7176, 0.4069, 0.3915], ["O", 0.1165, 0.4641, 0.7581], ["O", 0.9977, 0.5127, 0.8722], ["O", 0.9995, 0.6894, 0.2797], ["B", 0.1739, 0.8764, 0.4305], ["B", 0.1783, 0.9899, 0.678], ["Hf", 0.414, 0.8491, 0.4373], ["O", 0.4083, 0.2983, 0.7374], ["O", 0.7004, 0.9901, 0.73], ["O", 0.7195, 0.8044, 0.7348], ["O", 0.8091, 0.6047, 0.8856], ["O", 0.2479, 0.281, 0.7948], ["O", 0.5155, 0.9653, 0.8002], ["B", 0.3767, 0.6522, 0.3437], ["Hf", 0.3985, 0.5815, 0.8199], ["O", 0.61, 0.9483, 0.4866], ["B", 0.3256, 0.2882, 0.3928], ["O", 0.3983, 0.7014, 0.2955], ["O", 0.4608, 0.7616, 0.8322], ["O", 0.1861, 0.8151, 0.5694], ["O", 0.6369, 0.3423, 0.65], ["O", 0.6802, 0.7872, 0.644], ["O", 0.5915, 0.5287, 0.5749], ["Hf", 0.5396, 0.073, 0.7382], ["O", 0.1627, 0.259, 0.8778], ["B", 0.9454, 0.0191, 0.3286], ["O", 0.8377, 0.0195, 0.3413], ["O", 0.916, 0.0977, 0.5185], ["O", 0.5636, 0.3467, 0.8597], ["O", 0.268, 0.3482, 0.5737], ["O", 0.3295, 0.6957, 0.6839], ["B", 0.7388, 0.6202, 0.3472], ["B", 0.8253, 0.084, 0.7228], ["B", 0.5012, 0.695, 0.2725], ["O", 0.085, 0.201, 0.6305], ["O", 0.3351, 0.7552, 0.596], ["O", 0.772, 0.6058, 0.4678], ["O", 0.1926, 0.5371, 0.4513], ["O", 0.1505, 0.8294, 0.7984], ["O", 0.3919, 0.4785, 0.7584], ["O", 0.204, 0.5404, 0.6242], ["O", 0.74, 0.8143, 0.4329], ["O", 0.9731, 0.5305, 0.5736], ["O", 0.135, 0.9793, 0.6283], ["O", 0.0588, 0.5374, 0.26], ["B", 0.2864, 0.8062, 0.5596], ["O", 0.1, 0.0824, 0.5434], ["Hf", 0.3592, 0.1368, 0.4804], ["O", 0.8196, 0.4093, 0.6987], ["O", 0.9573, 0.6306, 0.6521], ["O", 0.4714, 0.0724, 0.8946], ["O", 0.588, 0.1836, 0.5694], ["B", 0.7384, 0.2508, 0.8292], ["O", 0.2113, 0.7561, 0.2552], ["B", 0.1944, 0.5648, 0.3994], ["Hf", 0.0259, 0.8328, 0.321], ["O", 0.475, 0.3325, 0.5149], ["O", 0.3858, 0.0992, 0.7676], ["B", 0.2361, 0.2344, 0.8446], ["O", 0.6862, 0.8109, 0.5423], ["O", 0.7307, 0.2047, 0.8778], ["B", 0.7458, 0.3149, 0.38], ["O", 0.639, 0.5842, 0.3829], ["O", 0.5771, 0.9774, 0.5898], ["O", 0.2426, 0.8235, 0.4186], ["B", 0.1141, 0.5737, 0.7661], ["Hf", 0.8928, 0.7762, 0.4415], ["O", 0.2441, 0.4784, 0.8613], ["B", 0.2264, 0.7833, 0.8101], ["O", 0.9811, 0.4786, 0.4686], ["B", 0.286, 0.6617, 0.6353], ["O", 0.3245, 0.8461, 0.8439], ["O", 0.6518, 0.0718, 0.2837], ["O", 0.8648, 0.2725, 0.2516], ["O", 0.967, 0.7797, 0.7513], ["B", 0.0924, 0.8367, 0.7538], ["O", 0.4614, 0.035, 0.4355], ["O", 0.9533, 0.9445, 0.4826], ["O", 0.2515, 0.1177, 0.6922], ["O", 0.4857, 0.5821, 0.2592], ["Hf", 0.992, 0.3868, 0.3069], ["B", 0.6468, 0.8611, 0.7303], ["B", 0.7148, 0.3094, 0.68], ["O", 0.1658, 0.9005, 0.7115], ["Hf", 0.6609, 0.9451, 0.3225], ["O", 0.4378, 0.2876, 0.6205], ["O", 0.7656, 0.6738, 0.6758], ["B", 0.5062, 0.2648, 0.6546], ["B", 0.0886, 0.6586, 0.265], ["Hf", 0.8937, 0.5486, 0.5071], ["B", 0.3684, 0.1699, 0.7256], ["O", 0.2832, 0.2095, 0.4349], ["B", 0.4331, 0.8052, 0.7008], ["O", 0.7143, 0.3966, 0.5033], ["B", 0.7203, 0.7538, 0.6873], ["Hf", 0.8693, 0.6105, 0.7214], ["O", 0.6853, 0.1907, 0.6883], ["O", 0.7256, 0.5306, 0.7705], ["O", 0.8621, 0.3494, 0.8157], ["Hf", 0.2383, 0.1709, 0.6054], ["O", 0.1102, 0.4988, 0.3644], ["O", 0.0216, 0.3313, 0.863], ["O", 0.4407, 0.628, 0.569], ["O", 0.2017, 0.9257, 0.2988], ["O", 0.3047, 0.096, 0.5543], ["Hf", 0.6627, 0.5231, 0.8399], ["O", 0.9851, 0.3029, 0.661], ["Hf", 0.7639, 0.9423, 0.4893], ["O", 0.9188, 0.8184, 0.5754], ["H", 0.825, 0.3139, 0.2349], ["H", 0.4369, 0.9296, 0.2465], ["H", 0.4297, 0.2424, 0.2754], ["H", 0.7295, 0.1493, 0.272], ["H", 0.8847, 0.6001, 0.8808], ["H", 0.4135, 0.9829, 0.8915], ["H", 0.6449, 0.1419, 0.8875], ["H", 0.0708, 0.5419, 0.8944]]}, "structure_after_r2scan": {"lattice_angstrom": [[12.271, 0.0, 0.0], [-6.135, 10.627, 0.0], [0.0, 0.0, 25.701]], "sites_fractional": [["Mo", 0.1461, 0.7261, 0.0693], ["Te", 0.811, 0.3931, 0.9998], ["Te", 0.8133, 0.3938, 0.1382], ["Mo", 0.3125, 0.0622, 0.0698], ["Te", 0.9798, 0.7275, 0.9998], ["Te", 0.9812, 0.7271, 0.1398], ["Mo", 0.1472, 0.2267, 0.0692], ["Te", 0.8138, 0.8932, 0.0005], ["Te", 0.8146, 0.894, 0.1403], ["Mo", 0.3137, 0.5603, 0.0691], ["Te", 0.98, 0.2259, 0.999], ["Te", 0.9822, 0.2282, 0.1394], ["Mo", 0.4807, 0.8934, 0.0697], ["Te", 0.147, 0.5599, 0.9994], ["Te", 0.1469, 0.5593, 0.1387], ["Mo", 0.4813, 0.3961, 0.0711], ["Te", 0.1466, 0.0606, 0.9989], ["Te", 0.1469, 0.0617, 0.1404], ["Mo", 0.6465, 0.7264, 0.0705], ["Te", 0.3154, 0.3939, 0.9997], ["Te", 0.3125, 0.3938, 0.14], ["Mo", 0.8147, 0.0608, 0.0702], ["Te", 0.4816, 0.7272, 0.9995], ["Te", 0.4779, 0.7263, 0.1396], ["Mo", 0.645, 0.2254, 0.0699], ["Te", 0.3135, 0.8944, 0.0004], ["Te", 0.3132, 0.8943, 0.1388], ["Mo", 0.8128, 0.5616, 0.0697], ["Te", 0.4796, 0.2305, 0.001], ["Te", 0.4801, 0.2275, 0.1403], ["Mo", 0.9821, 0.8948, 0.07], ["Te", 0.6455, 0.5605, 0.0001], ["Te", 0.6483, 0.5614, 0.1411], ["Mo", 0.9802, 0.3929, 0.0688], ["Te", 0.6481, 0.0595, 0.0006], ["Te", 0.6467, 0.0593, 0.14], ["O", 0.4679, 0.1575, 0.6873], ["O", 0.5998, 0.7982, 0.2699], ["O", 0.3712, 0.8399, 0.5179], ["O", 0.4509, 0.9047, 0.6983], ["Hf", 0.4644, 0.1772, 0.8409], ["O", 0.8753, 0.1744, 0.7532], ["O", 0.707, 0.5603, 0.3005], ["B", 0.999, 0.0421, 0.5167], ["Hf", 0.5578, 0.6748, 0.4197], ["O", 0.0017, 0.733, 0.4954], ["O", 0.0504, 0.0883, 0.3557], ["Hf", 0.6215, 0.3687, 0.5664], ["O", 0.2289, 0.6717, 0.782], ["Hf", 0.9456, 0.3531, 0.7328], ["O", 0.4386, 0.5718, 0.3606], ["O", 0.5334, 0.2296, 0.4442], ["B", 0.2784, 0.8524, 0.282], ["Hf", 0.6129, 0.4253, 0.4405], ["O", 0.6467, 0.2142, 0.7935], ["B", 0.1235, 0.2129, 0.3414], ["O", 0.3086, 0.1786, 0.8562], ["B", 0.446, 0.8595, 0.8268], ["B", 0.9695, 0.3966, 0.8505], ["O", 0.9567, 0.9198, 0.2969], ["O", 0.4606, 0.7123, 0.4732], ["B", 0.0845, 0.4556, 0.4827], ["O", 0.5477, 0.8407, 0.3841], ["O", 0.855, 0.325, 0.3584], ["O", 0.5198, 0.7687, 0.7347], ["B", 0.1591, 0.365, 0.8599], ["B", 0.5861, 0.0723, 0.5788], ["B", 0.5592, 0.1424, 0.4235], ["Hf", 0.4346, 0.4717, 0.5372], ["O", 0.0816, 0.3846, 0.5247], ["O", 0.8026, 0.547, 0.5839], ["O", 0.3105, 0.655, 0.3851], ["O", 0.5423, 0.5795, 0.8417], ["Hf", 0.1244, 0.3661, 0.5947], ["Hf", 0.511, 0.7945, 0.5469], ["B", 0.9185, 0.5634, 0.6069], ["O", 0.0724, 0.8437, 0.4019], ["O", 0.4082, 0.9175, 0.2825], ["O", 0.6632, 0.1743, 0.3955], ["Hf", 0.0958, 0.89, 0.5477], ["Hf", 0.7472, 0.6976, 0.5945], ["O", 0.0102, 0.5606, 0.751], ["O", 0.8973, 0.0675, 0.6814], ["B", 0.3556, 0.3501, 0.7574], ["O", 0.2477, 0.2821, 0.3583], ["O", 0.4607, 0.3219, 0.2708], ["O", 0.2064, 0.9479, 0.4737], ["Hf", 0.5171, 0.4679, 0.3119], ["O", 0.5126, 0.5274, 0.4667], ["O", 0.4548, 0.3564, 0.3845], ["B", 0.9886, 0.1769, 0.6601], ["O", 0.8617, 0.7035, 0.3645], ["O", 0.0766, 0.2663, 0.3098], ["O", 0.7178, 0.3945, 0.3903], ["O", 0.1258, 0.461, 0.7499], ["O", 0.9954, 0.5061, 0.8736], ["O", 0.0063, 0.6781, 0.2822], ["B", 0.1758, 0.8636, 0.4324], ["B", 0.1839, 0.9822, 0.6785], ["Hf", 0.4171, 0.8384, 0.437], ["O", 0.4175, 0.2936, 0.7348], ["O", 0.703, 0.9752, 0.7308], ["O", 0.7193, 0.7879, 0.7361], ["O", 0.8116, 0.6224, 0.8819], ["O", 0.2523, 0.2762, 0.7888], ["O", 0.527, 0.9674, 0.8019], ["B", 0.3739, 0.6319, 0.3447], ["Hf", 0.4087, 0.5912, 0.8097], ["O", 0.6144, 0.941, 0.4868], ["B", 0.3287, 0.2749, 0.393], ["O", 0.3886, 0.676, 0.2963], ["O", 0.4664, 0.7642, 0.8369], ["O", 0.1901, 0.8052, 0.5697], ["O", 0.6424, 0.3307, 0.6483], ["O", 0.6753, 0.7732, 0.6452], ["O", 0.5945, 0.5208, 0.5738], ["Hf", 0.5433, 0.0656, 0.7387], ["O", 0.1762, 0.2654, 0.8728], ["B", 0.943, 0.002, 0.3282], ["O", 0.8283, 0.9908, 0.3375], ["O", 0.9193, 0.0881, 0.5202], ["O", 0.5782, 0.3504, 0.858], ["O", 0.2709, 0.3393, 0.5743], ["O", 0.3442, 0.6811, 0.6827], ["B", 0.7452, 0.614, 0.3469], ["B", 0.8263, 0.0722, 0.7226], ["B", 0.496, 0.6811, 0.2715], ["O", 0.0906, 0.1915, 0.6328], ["O", 0.3415, 0.7489, 0.5971], ["O", 0.7771, 0.5965, 0.4661], ["O", 0.1962, 0.5197, 0.4552], ["O", 0.142, 0.8064, 0.7967], ["O", 0.3951, 0.4734, 0.7509], ["O", 0.2075, 0.5332, 0.6224], ["O", 0.7434, 0.8046, 0.4343], ["O", 0.9723, 0.5175, 0.5736], ["O", 0.14, 0.9706, 0.6289], ["O", 0.0607, 0.5216, 0.2648], ["B", 0.2915, 0.7979, 0.5603], ["O", 0.1034, 0.0728, 0.5448], ["Hf", 0.3638, 0.1247, 0.4814], ["O", 0.8238, 0.3989, 0.698], ["O", 0.9607, 0.6223, 0.6514], ["O", 0.4892, 0.0831, 0.8959], ["O", 0.5874, 0.1729, 0.5666], ["B", 0.7456, 0.2487, 0.8266], ["O", 0.2159, 0.7377, 0.2571], ["B", 0.1979, 0.5447, 0.4026], ["Hf", 0.036, 0.8239, 0.3214], ["O", 0.4772, 0.3239, 0.5151], ["O", 0.3932, 0.0952, 0.7675], ["B", 0.2469, 0.2376, 0.8401], ["O", 0.6908, 0.8049, 0.5433], ["O", 0.741, 0.2021, 0.8744], ["B", 0.748, 0.3026, 0.3806], ["O", 0.644, 0.5766, 0.3826], ["O", 0.5818, 0.9702, 0.59], ["O", 0.2428, 0.808, 0.4214], ["B", 0.1246, 0.5703, 0.7604], ["Hf", 0.8964, 0.7686, 0.4414], ["O", 0.2568, 0.4819, 0.8509], ["B", 0.2316, 0.7759, 0.8061], ["O", 0.9859, 0.4705, 0.4693], ["B", 0.2945, 0.6524, 0.6346], ["O", 0.3275, 0.847, 0.8384], ["O", 0.6641, 0.0781, 0.286], ["O", 0.8646, 0.2626, 0.2539], ["O", 0.9684, 0.7754, 0.7474], ["B", 0.0933, 0.8263, 0.7525], ["O", 0.4619, 0.0247, 0.4368], ["O", 0.9581, 0.9357, 0.4838], ["O", 0.2568, 0.1103, 0.6923], ["O", 0.4917, 0.5725, 0.26], ["Hf", 0.9936, 0.37, 0.3089], ["B", 0.649, 0.847, 0.7344], ["B", 0.7196, 0.2981, 0.6789], ["O", 0.1735, 0.8941, 0.7123], ["Hf", 0.6537, 0.9381, 0.3196], ["O", 0.4429, 0.2796, 0.6203], ["O", 0.7668, 0.6629, 0.6749], ["B", 0.5113, 0.254, 0.6535], ["B", 0.0929, 0.6435, 0.2672], ["Hf", 0.8973, 0.5403, 0.5067], ["B", 0.3752, 0.1638, 0.7252], ["O", 0.2889, 0.1969, 0.4357], ["B", 0.4381, 0.7911, 0.704], ["O", 0.7176, 0.3888, 0.5031], ["B", 0.7185, 0.7402, 0.6878], ["Hf", 0.8733, 0.6028, 0.7211], ["O", 0.6891, 0.179, 0.6871], ["O", 0.7292, 0.5215, 0.7682], ["O", 0.8692, 0.3482, 0.8126], ["Hf", 0.2438, 0.1635, 0.6062], ["O", 0.1148, 0.4739, 0.3681], ["O", 0.0344, 0.3358, 0.8558], ["O", 0.444, 0.6184, 0.5686], ["O", 0.2174, 0.9049, 0.3067], ["O", 0.308, 0.0864, 0.5555], ["Hf", 0.6686, 0.5257, 0.8376], ["O", 0.985, 0.2902, 0.6602], ["Hf", 0.7677, 0.935, 0.4892], ["O", 0.9204, 0.8094, 0.5762], ["H", 0.8442, 0.3016, 0.2257], ["H", 0.4421, 0.8815, 0.2585], ["H", 0.4425, 0.2415, 0.257], ["H", 0.7438, 0.1554, 0.2722], ["H", 0.8908, 0.6284, 0.8901], ["H", 0.4254, 0.0099, 0.9142], ["H", 0.6563, 0.1393, 0.8859], ["H", 0.0665, 0.5364, 0.8974]]}, "definitions": "The barrier for holes is the channel's valence edge less the insulator's, and that for electrons is the insulator's conduction edge less the channel's. By our own rule, the glass's valence edge passes over one filled level for every 20 anions, which in oxides usually puts it 0.2 to 0.7 eV under the highest, and with nitrogen can put it further. Its conduction edge passes over up to as many empty levels that are spread over fewer than ten atoms.", "run_times": ["r²SCAN and HSE06 on the channel in our DFT code, 2 runs (3 to 12 atoms): 17 to 235 s each on 16 vCPUs (AMD EPYC, Intel Xeon).", "melt, quench and vibrations of the glass with PET-MAD, 6 runs (116 atoms): 936 to 1,379 s each on 4 vCPUs (Intel Xeon).", "r²SCAN relaxation of the glass in our DFT code, 6 runs (116 atoms): 225 to 926 s each on 16 vCPUs (AMD EPYC).", "levels of the glass in our DFT code, once with HSE06 and twice with dielectric-dependent PBE0, 6 runs (116 atoms): 407 to 708 s each on 16 vCPUs (AMD EPYC, Intel Xeon).", "melt and quench of the film with PET-MAD, 16 runs (174 atoms): 967 to 1,529 s each on 4 vCPUs (Intel Xeon).", "relaxation of the sheet on the film with PET-MAD and D3, 16 runs (210 atoms): 500 to 803 s each on 4 vCPUs (AMD EPYC).", "r²SCAN+rVV10 relaxation of the stack in our DFT code, 16 runs (210 atoms): 131 to 244 s each on 16 vCPUs (AMD EPYC)."]}